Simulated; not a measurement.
{"formula": "HgZn3S4", "space_group": "P-43m", "property": "lattice thermal conductivity", "of": {"temperature_K": 300}, "method": {"name": "the phonons' Boltzmann equation with three-phonon, four-phonon and isotope scattering, and wave-like tunnelling between branches, on forces from r²SCAN", "program": "The DFT code, phono3py 4.13 and FourPhonon 1.3, with our own scripts for the force constants", "known_error": "In our test of r²SCAN near 300 K on 44 crystals that are bonded in three dimensions, it lay typically 13% above single crystals' measured values and 50% above polycrystals', and one in ten was off by a factor of 2."}, "notes": ["Hg and Zn are ordered here on sites with like surroundings, over which a real sample may mix them at random. The conductivity is the ordered model's. Scattering by disorder is left out, so the disordered alloy's may be several times lower, above all where it mixes unlike masses.", "The conductivity is a mean over directions, for the perfect lattice as it is at 0 K, whether or not that survives to this temperature.", "The force constants were fitted to the forces in 78 randomly displaced supercells, with Born charges found by perturbation theory with r²SCAN.", "The strongest bonds set the cubic forces' share, which says little of a loosely held atom.", "The carriers' medians are weighted by the heat that each mode carries, and that of the free path needn't be the product of the other two. These medians follow whichever modes still carry the heat, so more scattering can raise them.", "Branches are counted from the lowest at each wavevector.", "The phonons' mesh has 1,331 wavevectors, and a listed mode's share of the heat is that of all its equivalent wavevectors together. The modes nearest Γ also stand for the longer waves that the mesh misses, so their shares, and those of the lowest frequencies, depend on the mesh. The four-phonon rates are sampled at random, so the lifetime and share of a mode that is scattered mostly that way can be far off.", "Tunnelling between branches is in the conductivity, and is left out of the shares of the heat and of the medians.", "The grains' walls are taken to scatter every phonon.", "Wavevectors q are in the reciprocal axes of the conventional cell.", "The values leave out spin–orbit coupling.", "The remaining notes are on the crystal's structure and ground state.", "The gap in r²SCAN is typically 20 to 30% too narrow, by our tests."], "structure": {"cell": {"a": 5.52}, "sites": [["Hg", "1a", 0, 0, 0], ["Zn", "3c", 0, 0.5, 0.5], ["S", "4e", 0.2644, 0.2644, 0.2644]], "relaxed_in": "r²SCAN", "starting_structure": "a calculated one from the Alexandria database"}, "values": {"conductivity_W_per_m_K": 4.0, "isotopically_pure_conductivity_W_per_m_K": 4.2, "conductivity_in_100_nm_grains_W_per_m_K": 2.9, "frequency_below_which_heat_is_carried_in_100_nm_grains_cm-1": {"50%": 77, "90%": 142}, "percent_of_heat_by_the_lowest_three_branches_in_100_nm_grains": 27, "lattice_thermal_diffusivity_mm2_per_s": 2.2, "isochoric_heat_capacity_MJ_per_m3_K": 1.8, "heat_carriers": {"median_free_path_nm": 18, "median_speed_km_per_s": 1.8, "median_lifetime_ps": 11, "percent_of_heat_capacity_that_carries_half_the_heat": 3.0}, "frequency_below_which_heat_is_carried_cm-1": {"50%": 68, "90%": 135}, "percent_of_heat_by_frequency_cm-1": {"0 to 20": 13, "20 to 40": 25, "40 to 60": 5, "60 to 80": 22, "80 to 100": 14, "100 to 120": 6, "120 to 140": 7, "140 to 160": 5, "over 160": 3}, "percent_of_heat_by_branch": {"1": 17, "2": 14, "3": 10, "4": 6, "5": 12, "6": 11, "7 to 24": 30}, "modes_that_carry_the_most_heat": [{"branch": 3, "at": "q = (1/11, 0, 0)", "equivalent_wavevectors": 6, "frequency_cm-1": 23, "speed_km_per_s": 4.0, "lifetime_ps": 66, "percent_of_heat": 5.5}, {"branch": 1, "at": "q = (1/11, 0, 0)", "equivalent_wavevectors": 6, "frequency_cm-1": 14, "speed_km_per_s": 2.3, "lifetime_ps": 130, "percent_of_heat": 3.6}, {"branch": 2, "at": "q = (1/11, 0, 0)", "equivalent_wavevectors": 6, "frequency_cm-1": 14, "speed_km_per_s": 2.3, "lifetime_ps": 130, "percent_of_heat": 3.6}, {"branch": 2, "at": "q = (1/11, 1/11, 0)", "equivalent_wavevectors": 12, "frequency_cm-1": 22, "speed_km_per_s": 2.4, "lifetime_ps": 67, "percent_of_heat": 3.4}, {"branch": 1, "at": "q = (1/11, 1/11, 0)", "equivalent_wavevectors": 12, "frequency_cm-1": 13, "speed_km_per_s": 1.7, "lifetime_ps": 120, "percent_of_heat": 3.0}, {"branch": 1, "at": "q = (2/11, 1/11, 0)", "equivalent_wavevectors": 24, "frequency_cm-1": 23, "speed_km_per_s": 1.9, "lifetime_ps": 53, "percent_of_heat": 2.7}, {"branch": 1, "at": "q = (2/11, 1/11, 1/11)", "equivalent_wavevectors": 24, "frequency_cm-1": 26, "speed_km_per_s": 1.8, "lifetime_ps": 42, "percent_of_heat": 1.7}, {"branch": 3, "at": "q = (1/11, 1/11, 0)", "equivalent_wavevectors": 12, "frequency_cm-1": 33, "speed_km_per_s": 3.3, "lifetime_ps": 17, "percent_of_heat": 1.7}], "heat_capacity_weighted_anharmonic_linewidth_percent_of_frequency": 1.9, "cubic_forces_at_classical_thermal_displacements_percent_of_harmonic": 22, "four_phonon_percent_of_heat_carrying_phonons_scattering": 26, "tunnelling_percent_of_conductivity": 4}, "ground_state": {"method": "r²SCAN", "program": "dft", "energy_above_hull_meV_per_atom": 25, "magnetic_order": "none"}, "notes_on_the_results": {"notes": ["The conductivity would be 51% higher without four-phonon scattering, and 1% lower in the relaxation-time approximation.", "Our own correction for the longest sound waves, which phono3py's mesh samples poorly, gives 9% of the conductivity.", "Tunnelling isn't calculated again for the mean values without four-phonon scattering, with one isotope of each element and in grains, but is held at 0.15 W/(m K).", "By the fitted force constants, the lowest optical mode at Γ is 49 cm⁻¹, with 50% of its kinetic energy on Hg, 36% on Zn and 15% on S; and the lowest mode of the waves that double the cell, at R, is 36 cm⁻¹, with 84% of its kinetic energy on Hg. Under 40 cm⁻¹ the fit can be off by tens of cm⁻¹, and can hide a weak instability.", "A separate calculation of its harmonic spectrum, by frozen waves, found no imaginary mode at its own wavevectors."]}, "run_times": {"this_property": ["Drawing of randomly displaced supercells: 1 s on 4 vCPUs (Intel Xeon).", "r²SCAN single point, 48 runs: from 8 s (24 atoms, 3×3×3 k-mesh) to 17 s (40 atoms, 9 k-points) on 16 vCPUs, summing to 9.4 min.", "r²SCAN single point, 34 runs: from 12 s (24 atoms, 9 k-points) to 25 s (32 atoms, 12 k-points) on 4 vCPUs (AMD EPYC), summing to 12 min.", "r²SCAN DFPT permittivity and Born charges with their ground state (8 atoms, 5×5×5 k-mesh, further k-points of its own for the field's response): 40 s on 4 vCPUs (AMD EPYC).", "phono3py and FourPhonon, phonon Boltzmann transport with three-phonon scattering and randomly sampled four-phonon processes, after a fit of force constants to given forces (8 atoms, 1,331 three-phonon q-points): 68 s on 16 vCPUs (AMD EPYC).", "Together these used 3.6 vCPU-hours."]}}